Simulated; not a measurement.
{"series": "Al on Ge's site in different crystals", "what_changes": "the host, in order of its band gap", "about": "These values are gathered from the members' own records, and the series may have further members that aren't given here. A pair of members is compared in the methods that have both. The methods disagree on it if two put it in opposite orders, each by more than any stated margin, and it's otherwise too close to tell if one is within that margin. Signs are counted likewise. A percentage is null where the mean size is within the margin. Agreement between methods doesn't show that they're right.", "quantities": [{"quantity": "the donor level, at which it stops being positive, in eV below the conduction-band bottom", "methods_and_checks": ["Each member is one guest atom in a supercell at one k-point, corrected for the cell's size, and usually by a larger cell in r²SCAN, which in narrow gaps has four. With VASP its structures were searched for in PBEsol and relaxed in r²SCAN, with rVV10 where that is named. The hybrids HSE06 and DD-RSH-CAM, in our DFT code, start mainly from those and from each other's, and r²SCAN's levels are set against HSE06's band edges, so the three aren't independent. Spin–orbit coupling is left out. Where an element has several sites, members may be on different ones. A value that isn't settled is left out, and the members' own records have further doubts. On 104 measured levels r²SCAN was 14% of the gap off on average, which passed our mark. It missed on 3d metals on a site and in Ge. On 105 measured levels HSE06 was 13% of the gap off on average, which passed our mark. It missed on 3d metals on a site, on interstitials and in Ge. On 98 measured levels DD-RSH-CAM was 16% of the gap off on average, which passed our mark. It missed on 3d metals on a site, on interstitials, in Ge, on single acceptors, on interstitial hydrogen and on 3d metals. The tests of the method as it's run here weren't blind: the calculation, and our rules for which values count, were refined after results on those cases had been seen, though nothing was fitted to them. In earlier blind tests against measurement, all three passed our mark on hydrogen and missed it on single donors, and r²SCAN passed it on 3d metals and missed it on single acceptors. A level in the gap is never negative, so the tally of signs says nothing here."], "members": [{"member": "Ge (Fd-3m)", "note": "None was found in each method."}, {"member": "GeTe (R3m)", "r²SCAN+rVV10": 0.47, "HSE06": 0.44, "DD-RSH-CAM": 0.39}, {"member": "GeSi3 (P-4m2)", "note": "None was found in each method."}, {"member": "GeSi (F-43m)", "note": "None was found in each method."}, {"member": "GeSe (Pnma)", "r²SCAN+rVV10": 0.86, "HSE06": 0.75, "DD-RSH-CAM": 0.69}, {"member": "Ge4Se3S (P-1)", "r²SCAN+rVV10": 0.87, "HSE06": 0.77, "DD-RSH-CAM": 0.73}, {"member": "Ge4SeS3 (P-1)", "r²SCAN+rVV10": 0.95, "HSE06": 0.85, "DD-RSH-CAM": 0.8}, {"member": "GeSe2 (I-42d)", "note": "It is (+1/−1) in HSE06 and DD-RSH-CAM. None is counted, though there may be one, in r²SCAN+rVV10.", "HSE06": 2.15, "DD-RSH-CAM": 2.38}, {"member": "GeO2 (P4_2/mnm)", "note": "None is counted, though there may be one, in r²SCAN and HSE06. In DD-RSH-CAM a state came from a start with a further trapped hole, which r²SCAN wasn't given.", "DD-RSH-CAM": 3.95}, {"member": "GeO2 (P3_121)", "note": "It is (+3/0) in HSE06 and DD-RSH-CAM. It isn't settled in r²SCAN.", "HSE06": 4.22, "DD-RSH-CAM": 5.38}], "agreement": {"margin": 0.05, "all methods": {"on_each_member's_sign": {"agree": 6, "disagree": 0}, "on_each_pair's_order": {"agree": 14, "disagree": 0, "too_close_to_tell": 1}}, "HSE06 against DD-RSH-CAM": {"on_each_member's_sign": {"agree": 6, "disagree": 0}, "on_each_pair's_order": {"agree": 14, "disagree": 0, "too_close_to_tell": 1}, "mean_difference": -0.198, "mean_absolute_difference_as_percent_of_the_mean_size": 15.3, "mean_absolute_difference_in_changes_between_members_as_percent_of_their_mean_size": 23.1}, "r²SCAN+rVV10 against DD-RSH-CAM": {"on_each_member's_sign": {"agree": 4, "disagree": 0}, "on_each_pair's_order": {"agree": 5, "disagree": 0, "too_close_to_tell": 1}, "mean_difference": 0.135, "mean_absolute_difference_as_percent_of_the_mean_size": 20.7, "mean_absolute_difference_in_changes_between_members_as_percent_of_their_mean_size": 22.0}}}, {"quantity": "the acceptor level, at which it turns negative, in eV above the valence-band top", "methods_and_checks": ["Each member is one guest atom in a supercell at one k-point, corrected for the cell's size, and usually by a larger cell in r²SCAN, which in narrow gaps has four. With VASP its structures were searched for in PBEsol and relaxed in r²SCAN, with rVV10 where that is named. The hybrids HSE06 and DD-RSH-CAM, in our DFT code, start mainly from those and from each other's, and r²SCAN's levels are set against HSE06's band edges, so the three aren't independent. Spin–orbit coupling is left out. Where an element has several sites, members may be on different ones. A value that isn't settled is left out, and the members' own records have further doubts. On 104 measured levels r²SCAN was 14% of the gap off on average, which passed our mark. It missed on 3d metals on a site and in Ge. On 105 measured levels HSE06 was 13% of the gap off on average, which passed our mark. It missed on 3d metals on a site, on interstitials and in Ge. On 98 measured levels DD-RSH-CAM was 16% of the gap off on average, which passed our mark. It missed on 3d metals on a site, on interstitials, in Ge, on single acceptors, on interstitial hydrogen and on 3d metals. The tests of the method as it's run here weren't blind: the calculation, and our rules for which values count, were refined after results on those cases had been seen, though nothing was fitted to them. In earlier blind tests against measurement, all three passed our mark on hydrogen and missed it on single donors, and r²SCAN passed it on 3d metals and missed it on single acceptors. A level in the gap is never negative, so the tally of signs says nothing here."], "members": [{"member": "Ge (Fd-3m)", "note": "A hydrogen-like model gives it in each method.", "r²SCAN": 0.01, "HSE06": 0.01, "DD-RSH-CAM": 0.01}, {"member": "GeTe (R3m)", "r²SCAN+rVV10": 0.41, "HSE06": 0.38, "DD-RSH-CAM": 0.23}, {"member": "GeSi3 (P-4m2)", "note": "A hydrogen-like model gives it in r²SCAN. A spread carrier makes it less sure in HSE06 and DD-RSH-CAM.", "r²SCAN": 0.03, "HSE06": 0.18, "DD-RSH-CAM": 0.22}, {"member": "GeSi (F-43m)", "note": "A hydrogen-like model gives it in r²SCAN and DD-RSH-CAM. A spread carrier makes it less sure in HSE06.", "r²SCAN": 0.03, "DD-RSH-CAM": 0.03}, {"member": "GeSe (Pnma)", "r²SCAN+rVV10": 0.75, "HSE06": 0.75, "DD-RSH-CAM": 0.73}, {"member": "Ge4Se3S (P-1)", "r²SCAN+rVV10": 0.79, "HSE06": 0.73, "DD-RSH-CAM": 0.72}, {"member": "Ge4SeS3 (P-1)", "r²SCAN+rVV10": 0.84, "HSE06": 0.82, "DD-RSH-CAM": 0.81}, {"member": "GeSe2 (I-42d)", "note": "It is (+1/−1) in HSE06 and DD-RSH-CAM. It rests on a trapped carrier's orbital in r²SCAN+rVV10.", "r²SCAN+rVV10": 0.39, "HSE06": 0.29, "DD-RSH-CAM": 0.48}, {"member": "GeO2 (P4_2/mnm)", "note": "It rests on a trapped carrier's orbital in r²SCAN. In DD-RSH-CAM a state came from a start with a further trapped hole, which r²SCAN wasn't given.", "r²SCAN": 0.68, "HSE06": 0.23, "DD-RSH-CAM": 1.44}, {"member": "GeO2 (P3_121)", "note": "It rests on a trapped carrier's orbital in r²SCAN.", "r²SCAN": 2.25, "HSE06": 1.5, "DD-RSH-CAM": 3.41}]}, {"quantity": "formation energy from the elements at 0 K, with the Fermi level in mid-gap, in eV", "methods_and_checks": ["The guest comes from its element at 0 K, and any atom that it replaces returns to its own, so no compound limits their chemical potentials. The Fermi level is in the middle of HSE06's gap, and each method has its own lowest charge there. The elements have r²SCAN's structures and magnetic orders in each method, but for weak moments and moves worth under 0.05 eV, and any change that r²SCAN found in a larger supercell is added in each. Unless it's noted otherwise, the r²SCAN and rev-vdW-DF2 values are VASP's, shifted by our DFT code's difference from it on single points in r²SCAN. The HSE06 value comes from the same code and supercells as its levels, with no dispersion forces. The rev-vdW-DF2 value comes from single points in VASP on r²SCAN's structures and spins, at each charge within 0.5 eV of the lowest in r²SCAN. HSE06's and rev-vdW-DF2's formation energies haven't been checked against measurements."], "members": [{"member": "Ge (Fd-3m)", "r²SCAN": -0.06, "HSE06": 0.02, "rev-vdW-DF2": -0.04}, {"member": "GeTe (R3m)", "note": "The charge in mid-gap is 0 in r²SCAN+rVV10, 0 in HSE06, −1 in rev-vdW-DF2.", "r²SCAN+rVV10": -0.17, "HSE06": -0.17, "rev-vdW-DF2": -0.06}, {"member": "GeSi3 (P-4m2)", "r²SCAN": 0.73, "HSE06": 0.71, "rev-vdW-DF2": 0.61}, {"member": "GeSi (F-43m)", "r²SCAN": 0.51, "HSE06": 0.49, "rev-vdW-DF2": 0.4}, {"member": "GeSe (Pnma)", "note": "The charge in mid-gap is 0 in r²SCAN+rVV10, 0 in HSE06, −1 in rev-vdW-DF2.", "r²SCAN+rVV10": -0.25, "HSE06": -0.24}, {"member": "Ge4Se3S (P-1)", "note": "The charge in mid-gap is 0 in r²SCAN+rVV10, 0 in HSE06, −1 in rev-vdW-DF2.", "r²SCAN+rVV10": -0.37, "HSE06": -0.36, "rev-vdW-DF2": -0.22}, {"member": "Ge4SeS3 (P-1)", "note": "The charge in mid-gap is 0 in r²SCAN+rVV10, 0 in HSE06, −1 in rev-vdW-DF2.", "r²SCAN+rVV10": -0.52, "HSE06": -0.49, "rev-vdW-DF2": -0.33}, {"member": "GeSe2 (I-42d)", "r²SCAN+rVV10": -1.52, "HSE06": -1.46, "rev-vdW-DF2": -1.29}, {"member": "GeO2 (P4_2/mnm)", "note": "In DD-RSH-CAM a state came from a start with a further trapped hole, which r²SCAN wasn't given.", "r²SCAN": -3.0, "HSE06": -2.91, "rev-vdW-DF2": -3.01}, {"member": "GeO2 (P3_121)", "r²SCAN": -1.98, "HSE06": -1.78, "rev-vdW-DF2": -1.99}]}]}